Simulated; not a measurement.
{"formula": "La3MnIn3Ge2", "space_group": "P-62m", "property": "plasma frequency and Fermi velocity", "method": {"name": "r²SCAN", "program": "The DFT code and BoltzTraP2 26.3.1", "known_error": "In our tests on 28 metals, its plasma frequencies missed the measured ones by 13% in the median and were mostly too high, most of all in the magnets Fe and FeSn, at 1.7 and 2.6 times the measured."}, "notes": ["BoltzTraP2 interpolated the bands from 60 irreducible k-points. The sums over the Fermi surface are at 300 K, without spin–orbit coupling. The plasma frequency is Drude's, unscreened. All electrons are taken to have one mean free path λ, which isn't calculated. Correlations that make electrons heavier are left out.", "These are the figures of the magnetic order that is given, and can change much with that order.", "The remaining notes are on the crystal's structure and ground state.", "r²SCAN can give a metal moments that are too large, or that the real one lacks, and can choose the wrong order."], "values": {"plasma_frequency_eV": 1.55, "rms_fermi_velocity_1e5_m_per_s": 2.62, "resistivity_times_mean_free_path_1e-16_ohm_m2": 56.8, "lowest_plasma_frequency_eV": 1.53, "highest_plasma_frequency_eV": 1.58, "resistivity_times_mean_free_path_along_best_axis_1e-16_ohm_m2": 54.8, "resistivity_times_mean_free_path_along_worst_axis_1e-16_ohm_m2": 57.8}, "structure": {"cell": {"a": 7.649, "c": 4.473}, "sites": [["La", "3f", 0.4093, 0, 0], ["Mn", "1a", 0, 0, 0], ["In", "3g", 0.7586, 0, 0.5], ["Ge", "2d", "1/3", "2/3", 0.5]], "relaxed_in": "r²SCAN", "starting_structure": "a calculated one from the Alexandria database"}, "ground_state": {"method": "r²SCAN", "program": "dft", "energy_above_hull_meV_per_atom": 24, "magnetic_order": "antiferromagnetic"}, "notes_on_the_results": {"notes": ["The plasma frequency is 1.53 eV in the ab plane and 1.58 along c, with a root mean square of 1.55. On their own k-mesh, these sums have 0.34 states per eV and atom at the Fermi level.", "The resistivity times λ is 57.8 × 10⁻¹⁶ Ω m² in the ab plane and 54.8 along c, with a harmonic mean of 56.8."]}, "run_times": {"this_property": ["r²SCAN single point with band energies, 3 runs (18 atoms, 294 k-points, spin-polarised): from 37 s (bands at 28 k-points) to 2.6 min (bands at 320 k-points) on 16 vCPUs (AMD EPYC), summing to 4.7 min.", "BoltzTraP2, band interpolation and Boltzmann transport, 2 runs (18 atoms, 16 bands): 2 s (28 irreducible k-points) and 2 s (60 irreducible k-points) on 4 vCPUs (Intel Xeon).", "Together these used 75 vCPU-minutes."]}}